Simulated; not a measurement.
{"formula": "C16H16ClNO3", "space_group": "P2_1", "property": "orbital make-up of the electronic states", "method": {"name": "r²SCAN+rVV10, with Löwdin's projections of the states", "program": "our DFT code", "known_error": "In our tests on 61 crystals, our DFT code and VASP agreed within 0.05 eV on a centre and 1 point on a share nine times in ten, but another choice of orbitals often changes a share by 10 to 60% of itself, and typically moves a centre by 0.1 eV, or by 0.3 for an early metal's d and 0.7 for a metal's p."}, "notes": ["Our DFT code projects the states on free atoms' orbitals, made orthogonal by Löwdin's method, and our own script averages over energy, so counts and shares are approximate.", "A shell's centre is the mean energy of the middle 80% of its filled states, over all its element's atoms, and its marks are the means around their 10% and 90% points. Its count includes its share of the bonds, so a formally empty shell has one too.", "What a shell has below the lowest energy that is counted, as in the 2s bands of N, O and F, is left out, so its count can be short.", "Energies are from the valence-band top, and states are counted down to −12 eV. A shell may have gaps between its marks, so its centre is a mean and needn't be a level. Weight in a distant band can pull a mark far out, and the centre too.", "The shares of the highest filled and the lowest empty state are means over any states that are degenerate with them. Those within 0.3 eV can differ, since a flatter band nearby can outweigh that state.", "The rest of the states lies in shells that aren't named, such as most elements' outer s, or in no orbital, as between the atoms.", "The remaining notes are on the crystal's structure and ground state.", "In a crystal of molecules, the gap in r²SCAN+rVV10 was typically 35 to 45% narrower than by G₀W₀ in our tests."], "values": {"filled_shells": {"C 2p": {"electrons_per_atom": 2.7, "centre_eV": -5.25, "lower_mark_eV": -9.3, "upper_mark_eV": -1.2}, "H 1s": {"electrons_per_atom": 0.7, "centre_eV": -5.68, "lower_mark_eV": -9.5, "upper_mark_eV": -2.8}, "O 2p": {"electrons_per_atom": 4.2, "centre_eV": -4.55, "lower_mark_eV": -8.2, "upper_mark_eV": -1.0}, "N 2p": {"electrons_per_atom": 3.5, "centre_eV": -3.62, "lower_mark_eV": -8.8, "upper_mark_eV": -0.6}, "Cl 3p": {"electrons_per_atom": 5.1, "centre_eV": -3.43, "lower_mark_eV": -6.8, "upper_mark_eV": -1.8}}, "shares_within_0.3_eV_of_the_valence_band_top_percent": {"C 2p": 68, "O 2p": 13, "N 2p": 10, "Cl 3p": 6, "H 1s": 2, "the rest": 2}, "shares_within_0.3_eV_of_the_conduction_band_bottom_percent": {"C 2p": 76, "N 2p": 17, "O 2p": 1, "Cl 3p": 1, "H 1s": 1, "the rest": 4}, "shares_of_the_highest_filled_state_percent": {"C 2p": 66, "O 2p": 15, "N 2p": 10, "Cl 3p": 5, "H 1s": 2, "the rest": 2}, "shares_of_the_lowest_empty_state_percent": {"C 2p": 77, "N 2p": 15, "O 2p": 1, "Cl 3p": 1, "H 1s": 1, "the rest": 4}}, "structure": {"cell": {"a": 7.23, "b": 7.865, "c": 12.72, "beta": 104.88}, "sites": [["C", "2a", 0.0155, 0, 0.1282], ["C", "2a", 0.0444, 0.482, 0.9851], ["C", "2a", 0.0955, 0.5893, 0.8148], ["C", "2a", 0.1781, 0.4632, 0.2132], ["C", "2a", 0.1965, 0.9224, 0.1845], ["C", "2a", 0.2166, 0.5544, 0.0424], ["C", "2a", 0.2217, 0.1853, 0.5643], ["C", "2a", 0.2397, 0.2672, 0.6632], ["C", "2a", 0.266, 0.6634, 0.8723], ["C", "2a", 0.3208, 0.7948, 0.715], ["C", "2a", 0.3263, 0.6472, 0.9861], ["C", "2a", 0.3384, 0.1472, 0.9572], ["C", "2a", 0.3685, 0.1872, 0.512], ["C", "2a", 0.4113, 0.346, 0.7129], ["C", "2a", 0.435, 0.8438, 0.3354], ["C", "2a", 0.4611, 0.7681, 0.4379], ["H", "2a", 0.0422, 0.9081, 0.9737], ["H", "2a", 0.0453, 0.5989, 0.7272], ["H", "2a", 0.0344, 0.5183, 0.1973], ["H", "2a", 0.1195, 0.2711, 0.6995], ["H", "2a", 0.1668, 0.3271, 0.1953], ["H", "2a", 0.1789, 0.8534, 0.6956], ["H", "2a", 0.2525, 0.4837, 0.2982], ["H", "2a", 0.2253, 0.2221, 0.9044], ["H", "2a", 0.2781, 0.8645, 0.1324], ["H", "2a", 0.3161, 0.6803, 0.6658], ["H", "2a", 0.3179, 0.1461, 0.0393], ["H", "2a", 0.348, 0.1251, 0.4338], ["H", "2a", 0.3388, 0.0175, 0.9264], ["H", "2a", 0.343, 0.7707, 0.476], ["H", "2a", 0.424, 0.8851, 0.6988], ["H", "2a", 0.4261, 0.4096, 0.7901], ["O", "2a", 0.2894, 0.5466, 0.1513], ["O", "2a", 0.3847, 0.7559, 0.828], ["O", "2a", 0.4854, 0.7301, 0.0433], ["N", "2a", 0.2571, 0.9182, 0.2886], ["Cl", "2a", 0.0111, 0.0762, 0.5055]], "relaxed_in": "r²SCAN+rVV10", "starting_structure": "a measured one from the Crystallography Open Database"}, "ground_state": {"method": "r²SCAN+rVV10", "program": "our DFT code", "energy_above_hull_meV_per_atom": 280, "magnetic_order": "none"}, "notes_on_the_results": {"notes": ["The remaining notes are on the crystal's structure and ground state.", "Its volume ends 5% smaller than in the measured structure from which it began. The calculation leaves out thermal and zero-point expansion."]}, "run_times": {"this_property": ["Our DFT code, r²SCAN+rVV10 single point with density of states (74 atoms, 48 k-points, 280-point k-mesh for the density of states): 7.0 min on 16 vCPUs (Intel Xeon)."]}}